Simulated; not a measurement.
{"formula": "Ni3VS4", "space_group": "P-43m", "property": "band gap", "method": {"name": "HSE06, without phonons or spin–orbit coupling", "program": "dft", "known_error": "In our tests on 44 magnetic insulators of 3d metals, HSE06 missed the measured gap, mostly an edge of absorption, by 0.7 eV on average, and was usually too wide."}, "notes": ["HSE06 can open a false gap in a magnetic chalcogenide, pnictide or intermetallic compound of V, Cr, Fe, Co or Ni that is really a metal, or make a real gap far too wide: in one of our tests three times the measured one.", "The remaining notes are on the crystal's structure and ground state.", "Without a U, r²SCAN can turn an insulating sulfide or selenide with moments into a metal, as r²SCAN did GaV₄S₈ in our tests, though most such metals had no gap in HSE06 either.", "r²SCAN can give a metal moments that are too large, or that the real one lacks, and can choose the wrong order."], "caution": "Some of these results are doubtful; see the notes after them.", "structure": {"cell": {"a": 5.24}, "sites": [["Ni", "3c", 0, 0.5, 0.5], ["V", "1b", 0.5, 0.5, 0.5], ["S", "4e", 0.2582, 0.2582, 0.2582]], "relaxed_in": "r²SCAN", "starting_structure": "a calculated one from the Open Quantum Materials Database"}, "values": {"band_gap_eV": 1.38, "gap_type": "direct", "valence_top_at": "X", "conduction_bottom_at": "X", "least_direct_gap_eV": 1.38, "sizes_of_the_largest_moments_within_atomic_spheres_μB": {"Ni": 0.94, "V": 0.13}}, "ground_state": {"method": "r²SCAN", "program": "dft", "energy_above_hull_meV_per_atom": 5, "band_gap_eV": 0.0, "magnetic_order": "ferromagnetic"}, "notes_on_the_results": {"notes": ["Both edges belong to the minority spin.", "HSE06's state is the lower of two that were found with the d or f orbitals filled differently, by 106 meV per atom.", "The structure was relaxed as a metal's, since r²SCAN leaves it no gap."]}, "run_times": {"this_property": ["HSE06 single point with band energies (8 atoms, 5×5×5 k-mesh, bands at 9 k-points, spin-polarised): 4.8 min on 16 vCPUs (AMD EPYC).", "PBEsol+U single point, 3 runs (8 atoms, 3×3×3 k-mesh, spin-polarised): 7 to 11 s each on 4 vCPUs (Intel Xeon), summing to 28 s.", "PBEsol+U search for the lowest filling of the orbitals (8 atoms, 3×3×3 k-mesh, spin-polarised, light settings): 28 s on 4 vCPUs (AMD EPYC).", "PBEsol+U single point, 3 runs (8 atoms, 3×3×3 k-mesh, spin-polarised): 7 to 8 s each on 4 vCPUs (AMD EPYC), summing to 22 s.", "HSE06 single point with band energies, 2 runs (8 atoms, 5×5×5 k-mesh, spin-polarised): 46 s (bands at 13 k-points) and 47 s (bands at 9 k-points) on 16 vCPUs (AMD EPYC).", "Together these used 1.8 vCPU-hours."]}}